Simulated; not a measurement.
{"formula": "Li2PO2N", "space_group": "Cmc2_1", "property": "lattice thermal conductivity", "of": {"temperature_K": 600}, "method": {"name": "the phonons' Boltzmann equation with three-phonon, four-phonon and isotope scattering, and wave-like tunnelling between branches, on forces from r²SCAN", "program": "The DFT code, phono3py 4.13 and FourPhonon 1.3, with our own scripts for the force constants", "known_error": "In our test of r²SCAN near 300 K on 44 crystals that are bonded in three dimensions, it lay typically 13% above single crystals' measured values and 50% above polycrystals', and one in ten was off by a factor of 2."}, "notes": ["The crystal is taken as perfectly ordered, and any mixing of its elements on one kind of site, as in a solid solution, would usually lower the conductivity, and greatly if their masses differ widely.", "The conductivity is a mean over directions, for the perfect lattice as it is at 0 K, whether or not that survives to this temperature.", "The force constants were fitted to the forces in 118 randomly displaced supercells, with Born charges found by perturbation theory with r²SCAN.", "The strongest bonds set the cubic forces' share, which says little of a loosely held atom.", "The carriers' medians are weighted by the heat that each mode carries, and that of the free path needn't be the product of the other two. These medians follow whichever modes still carry the heat, so more scattering can raise them.", "Branches are counted from the lowest at each wavevector.", "The phonons' mesh has 810 wavevectors, and a listed mode's share of the heat is that of all its equivalent wavevectors together. The modes nearest Γ also stand for the longer waves that the mesh misses, so their shares, and those of the lowest frequencies, depend on the mesh.", "Tunnelling between branches is in the conductivity, and is left out of the shares of the heat and of the medians.", "Wavevectors q are in the reciprocal axes of the conventional cell.", "The remaining notes are on the crystal's structure and ground state.", "The gap in r²SCAN is typically 20 to 30% too narrow, by our tests."], "values": {"conductivity_W_per_m_K": 8.3, "conductivity_by_axis_W_per_m_K": {"a": 6.5, "b": 7.7, "c": 11}, "isotopically_pure_conductivity_W_per_m_K": 8.3, "conductivity_in_100_nm_grains_W_per_m_K": 6.5, "conductivity_by_axis_within_one_100_nm_grain_W_per_m_K": {"a": 5.0, "b": 6.0, "c": 8.5}, "frequency_below_which_heat_is_carried_in_100_nm_grains_cm-1": {"50%": 128, "90%": 409}, "percent_of_heat_by_the_lowest_three_branches_in_100_nm_grains": 72, "lattice_thermal_diffusivity_mm2_per_s": 2.2, "isochoric_heat_capacity_MJ_per_m3_K": 3.75, "heat_carriers": {"median_free_path_nm": 19, "median_speed_km_per_s": 4.3, "median_lifetime_ps": 4.1, "percent_of_heat_capacity_that_carries_half_the_heat": 1.2}, "frequency_below_which_heat_is_carried_cm-1": {"50%": 109, "90%": 340}, "percent_of_heat_by_frequency_cm-1": {"0 to 100": 45, "100 to 200": 36, "200 to 300": 6, "300 to 400": 4, "400 to 500": 2, "500 to 600": 2, "over 600": 5}, "percent_of_heat_by_branch": {"1": 30, "2": 27, "3": 21, "4": 3, "5": 2, "6": 2, "7 to 36": 15}, "modes_that_carry_the_most_heat": [{"branch": 1, "at": "q = (1/5, 1/9, 1/9)", "equivalent_wavevectors": 8, "frequency_cm-1": 61, "speed_km_per_s": 4.9, "lifetime_ps": 12, "percent_of_heat": 1.9}, {"branch": 3, "at": "q = (1/5, 0, 1/9)", "equivalent_wavevectors": 4, "frequency_cm-1": 86, "speed_km_per_s": 7.9, "lifetime_ps": 7.7, "percent_of_heat": 1.9}, {"branch": 3, "at": "q = (0, 0, 1/9)", "equivalent_wavevectors": 2, "frequency_cm-1": 75, "speed_km_per_s": 9.1, "lifetime_ps": 9.1, "percent_of_heat": 1.8}, {"branch": 2, "at": "q = (1/5, 1/9, 1/9)", "equivalent_wavevectors": 8, "frequency_cm-1": 66, "speed_km_per_s": 5.1, "lifetime_ps": 10, "percent_of_heat": 1.8}, {"branch": 3, "at": "q = (1/5, 1/9, 1/9)", "equivalent_wavevectors": 8, "frequency_cm-1": 103, "speed_km_per_s": 7.9, "lifetime_ps": 4.1, "percent_of_heat": 1.7}, {"branch": 2, "at": "q = (1/5, 0, 0)", "equivalent_wavevectors": 2, "frequency_cm-1": 33, "speed_km_per_s": 4.4, "lifetime_ps": 37, "percent_of_heat": 1.6}, {"branch": 2, "at": "q = (0, 1/9, 1/9)", "equivalent_wavevectors": 4, "frequency_cm-1": 57, "speed_km_per_s": 5.3, "lifetime_ps": 14, "percent_of_heat": 1.5}, {"branch": 3, "at": "q = (0, 1/9, 0)", "equivalent_wavevectors": 2, "frequency_cm-1": 58, "speed_km_per_s": 8.2, "lifetime_ps": 11, "percent_of_heat": 1.5}], "heat_capacity_weighted_anharmonic_linewidth_percent_of_frequency": 2.6, "cubic_forces_at_classical_thermal_displacements_percent_of_harmonic": 21, "four_phonon_percent_of_heat_carrying_phonons_scattering": 11, "tunnelling_percent_of_conductivity": 8}, "structure": {"cell": {"a": 9.012, "b": 5.384, "c": 4.701}, "sites": [["Li", "8b", 0.1663, 0.1585, 0], ["P", "4a", 0, 0.3448, 0.498], ["O", "8b", 0.1397, 0.1931, 0.4158], ["N", "4a", 0, 0.385, 0.8423]], "relaxed_in": "r²SCAN", "starting_structure": "a calculated one from the Materials Project"}, "ground_state": {"method": "r²SCAN", "program": "dft", "energy_above_hull_meV_per_atom": 0, "magnetic_order": "none"}, "notes_on_the_results": {"notes": ["The conductivity would be 14% higher without four-phonon scattering, and 1% lower in the relaxation-time approximation.", "Our own correction for the longest sound waves, which phono3py's mesh samples poorly, gives 11% of the conductivity.", "The grains' walls are taken to scatter every phonon. The conductivity in grains includes 0.69 W/(m K) of tunnelling, which was calculated again with the walls' scattering added to the modes' widths. The values by axis within one grain include tunnelling.", "Tunnelling isn't calculated again for the mean values without four-phonon scattering and with one isotope of each element, but is held at 0.68 W/(m K).", "By the fitted force constants, the lowest optical mode at Γ is 203 cm⁻¹, with 64% of its kinetic energy on O, 16% on P and 12% on Li; and the lowest mode of the waves that double the cell, at the zone-boundary point q = (1, 0, 0), is 116 cm⁻¹, moving the atoms mostly along b, with 40% of its kinetic energy on P, 33% on O and 18% on N. A mode can be low because its atoms are heavy, so these shares needn't show which atom is held most loosely.", "A separate calculation of its harmonic spectrum, by frozen waves, found no imaginary mode at its own wavevectors."]}, "run_times": {"this_property": ["Drawing of randomly displaced supercells: 3 s on 4 vCPUs (AMD EPYC).", "r²SCAN single point, 48 runs: from 6 s (36 atoms, 24 k-points) to 11 s (60 atoms, 12 k-points) on 16 vCPUs, summing to 6.7 min.", "r²SCAN single point, 74 runs: from 8 s (36 atoms, 2×2×2 k-mesh) to 22 s (48 atoms, 12 k-points) on 4 vCPUs (AMD EPYC), summing to 16 min.", "r²SCAN DFPT permittivity and Born charges with their ground state (12 atoms, 96 k-points, further k-points of its own for the field's response): 7 s on 16 vCPUs (AMD EPYC).", "phono3py and FourPhonon, phonon Boltzmann transport with three-phonon scattering and randomly sampled four-phonon processes, after a fit of force constants to given forces (12 atoms, 810 three-phonon q-points): 5.4 min on 16 vCPUs (AMD EPYC).", "Together these used 4.3 vCPU-hours."]}}